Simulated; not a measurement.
{"formula": "Ba2PrSbO6", "space_group": "Fm-3m", "property": "phonon spectrum", "method": {"name": "harmonic phonons by finite displacements in r²SCAN", "program": "Our DFT code for the forces and phonopy 4.13 for the interpolation, with our own scripts for the force constants and sums", "known_error": "In our tests of r²SCAN, 11 of 136 crystals with a measured structure had an imaginary mode, and in 7 crystals whose lowest mode was at 20i to 73i cm⁻¹, VASP's lay within 9 cm⁻¹ of it."}, "notes": ["The force constants are from frozen waves at 8 distinct wavevectors, on a superlattice that is at least 24 Å across.", "The LO–TO splitting is from Born charges and ε∞ found by perturbation theory in our DFT code with r²SCAN.", "The zone's boundary is listed only where a wave doubles the cell.", "The dispersion's lines are in the reciprocal axes of the conventional cell, and run from Γ up to the wave that doubles the primitive cell. At ζ = 0 the longitudinal modes have their shift for that direction.", "A negative frequency is an imaginary one.", "Our tests of these vibrations against measurement had no crystal with a partly filled 4f shell in the core.", "The values leave out spin–orbit coupling.", "The remaining notes are on the crystal's structure and ground state.", "A real form can lie above another if it is made at high pressure or temperature. DFT can also misrank two forms, as r²SCAN puts rutile above anatase, and hcp Co above bcc.", "Pr is calculated as trivalent, with its 4f electrons held in the core, so their moment and levels are left out. Its PAW file is pslibrary's, regenerated with an added f projector that was set by agreement with VASP.", "Pr's filled 4f level can really lie above the anions' bands, and narrow the gap greatly.", "The gap in r²SCAN is usually too narrow, unless a real 4f level lies inside it.", "The ground state's values with spin–orbit coupling are our DFT code's without it, plus the changes that VASP finds in r²SCAN, since our DFT code can't add it with our PAW files that hold 4f electrons in the core."], "caution": "Some of these results are doubtful; see the notes after them.", "structure": {"cell": {"a": 8.639}, "sites": [["Ba", "8c", 0.25, 0.25, 0.25], ["Pr", "4a", 0, 0, 0], ["Sb", "4b", 0.5, 0.5, 0.5], ["O", "24e", 0.2699, 0, 0]], "relaxed_in": "r²SCAN", "starting_structure": "a calculated one from the Materials Project"}, "values": {"has_imaginary_modes": true, "most_imaginary_frequency_cm-1": -106, "most_imaginary_at": "Γ", "highest_frequency_cm-1": 763, "optical_frequencies_at_gamma_cm-1": [-106, -106, -106, 78, 78, 78, 81, 81, 81, 188, 188, 188, 207, 207, 207, 319, 319, 319, 357, 357, 357, 592, 592, 621, 621, 621, 763], "frequencies_at_zone_boundary_cm-1": {"X": [-77, 51, 51, 61, 61, 64, 102, 102, 122, 127, 151, 151, 181, 181, 189, 231, 231, 237, 320, 320, 344, 344, 393, 418, 594, 616, 619, 619, 712, 748], "L": [-17, 56, 56, 70, 70, 73, 73, 76, 83, 130, 130, 176, 176, 180, 186, 187, 249, 249, 327, 327, 338, 338, 385, 408, 557, 557, 642, 642, 739, 753]}, "dispersion_cm-1": {"(ζ, 0, 0)": {"ζ = 0": [-106, -106, -106, 0, 0, 0, 78, 78, 81, 81, 81, 121, 188, 188, 207, 207, 207, 244, 319, 319, 357, 357, 357, 404, 592, 592, 621, 621, 718, 763], "ζ = 1/2": [-93, 24, 24, 61, 61, 71, 71, 73, 94, 94, 97, 156, 189, 189, 196, 220, 220, 223, 321, 321, 350, 350, 376, 408, 593, 594, 620, 620, 720, 758], "ζ = 1": [-77, 51, 51, 61, 61, 64, 102, 102, 122, 127, 151, 151, 181, 181, 189, 231, 231, 237, 320, 320, 344, 344, 393, 418, 594, 616, 619, 619, 712, 748]}, "(ζ, ζ, 0)": {"ζ = 0": [-106, -106, -106, 0, 0, 0, 78, 78, 81, 81, 81, 121, 188, 188, 207, 207, 207, 244, 319, 319, 357, 357, 357, 404, 592, 592, 621, 621, 718, 763], "ζ = 1/2": [38, 45, 51, 64, 66, 73, 77, 84, 90, 107, 130, 161, 170, 191, 191, 212, 230, 251, 322, 325, 341, 342, 391, 406, 557, 596, 619, 642, 733, 752], "ζ = 1": [-77, 51, 51, 61, 61, 64, 102, 102, 122, 127, 151, 151, 181, 181, 189, 231, 231, 237, 320, 320, 344, 344, 393, 418, 594, 616, 619, 619, 712, 748]}, "(ζ, ζ, ζ)": {"ζ = 0": [-106, -106, -106, 0, 0, 0, 78, 78, 81, 81, 81, 121, 188, 188, 207, 207, 207, 244, 319, 319, 357, 357, 357, 404, 592, 592, 621, 621, 718, 763], "ζ = 1/4": [-79, -56, -56, 49, 49, 70, 77, 77, 86, 100, 100, 125, 185, 185, 198, 228, 228, 229, 320, 320, 351, 351, 371, 408, 572, 572, 634, 634, 726, 760], "ζ = 1/2": [-17, 56, 56, 70, 70, 73, 73, 76, 83, 130, 130, 176, 176, 180, 186, 187, 249, 249, 327, 327, 338, 338, 385, 408, 557, 557, 642, 642, 739, 753]}}, "density_of_states": {"bin_width_cm-1": 40, "percent_of_modes": [2, 18, 10, 7, 10, 8, 3, 0, 13, 3, 4, 0, 0, 0, 5, 7, 1, 0, 6, 0], "percent_imaginary": 3.2}, "mean_frequency_cm-1": null, "zero_point_energy_meV_per_atom": null, "vibrational_entropy_J_per_K_mol_atoms": null, "isochoric_heat_capacity_J_per_K_mol_atoms": null}, "ground_state": {"method": "r²SCAN", "program": "our DFT code", "energy_above_hull_meV_per_atom": 8, "magnetic_order_without_4f_moments": "none"}, "repeats": [{"of": "harmonic phonons", "report": ["Where the record gives no value, any figure that this repeat has for it isn't a value either.", "VASP repeated the harmonic phonons with r²SCAN, on our DFT code's structure, at all its wavevectors. The Born charges and ε∞ are our DFT code's.", "Stability of the harmonic phonons in r²SCAN: there are imaginary modes at 5 of the 8 wavevectors that were calculated. The lowest mode is 106i cm⁻¹ at Γ. It has 100% of its kinetic energy on O. O moves furthest. So the crystal would distort at 0 K, unless zero-point motion prevents it. Heat can make such a structure stable, which harmonic phonons can't show.", "At Γ the optical modes are at 106i (×3), 79 (×3), 82 (×3), 187 (×3), 208 (×3), 319 (×3), 358 (×3), 591 (×2), 621 (×3) and 763 cm⁻¹. That is without the field of a longitudinal wave, which raises no mode above the highest. No mode elsewhere is higher.", "On the zone's boundary, where a wave doubles the cell, the lowest mode at each point is 76i cm⁻¹ at X and 8 cm⁻¹ at L.", "The following don't count as values, since they need every mode to be real. With every imaginary mode, which is 3.1% of all, taken as a real one of the same size, the sums over the zone give a mean frequency of 276 cm⁻¹, a zero-point energy of 51.4 meV per atom, and at 298 K an entropy of 28.9 and a heat capacity of 20.7 J/(K·mol of atoms). The lowest gap in the spectrum runs from 254 to 319 cm⁻¹.", "For this check both codes moved the atoms by about 0.025 Å, and not the first run's 0.003, so our test by energy that the electrons kept their state is looser. VASP's energy at rest isn't tested, since the codes' energies can't be compared.", "The f projector that our DFT code uses for Pr was set by agreement with VASP, so the two codes aren't wholly independent here.", "VASP repeated the forces on our DFT code's structure. VASP finds a mode of 106i cm⁻¹ at Γ, so it gives no value that needs every mode to be real."], "run_times": {"this_calculation": ["Our DFT code, r²SCAN single point, 12 runs: from 11 s (10 atoms, 4×4×4 k-mesh) to 26 s (20 atoms, 32 k-points) on 4 vCPUs (Intel Xeon), summing to 4.0 min.", "Our DFT code, r²SCAN single point, 25 runs (40 atoms, 16 k-points): 13 to 59 s each on 16 vCPUs, summing to 10 min.", "phonopy, phonon spectrum and thermal properties from given force constants (10 atoms): 3 s on 4 vCPUs (Intel Xeon)."]}}], "notes_on_the_results": {"notes": ["There are imaginary modes at 6 of the 8 wavevectors that were calculated. The lowest calculated mode is 106i cm⁻¹ at Γ. It has 100% of its kinetic energy on O. O moves furthest. So the crystal would distort at 0 K, unless zero-point motion prevents it. Heat can make such a structure stable, which harmonic phonons can't show.", "The optical frequencies at Γ are without the shift of the longitudinal modes, which takes none above the highest.", "The sums over the modes don't count as values, since they need every mode to be real. With every imaginary mode, which is 3.2% of all, taken as a real one of the same size, the sums over the zone give a mean frequency of 276 cm⁻¹, a zero-point energy of 51.4 meV per atom, and at 298 K an entropy of 28.9 and a heat capacity of 20.7 J/(K·mol of atoms). The lowest gap in the spectrum runs from 254 to 319 cm⁻¹.", "The remaining notes are on the crystal's structure and ground state.", "The crystal lies 8 meV per atom above another structure of this formula, one from the Materials Project in space group R-3."]}, "run_times": {"this_property": ["Our DFT code, r²SCAN single point, 13 runs: from 5 s (10 atoms, 4×4×4 k-mesh) to 22 s (20 atoms, 32 k-points) on 4 vCPUs (AMD EPYC), summing to 3.5 min.", "Our DFT code, r²SCAN single point, 25 runs (40 atoms, 16 k-points): 14 to 27 s each on 16 vCPUs (AMD EPYC), summing to 7.1 min.", "Our DFT code, r²SCAN DFPT permittivity and Born charges with their ground state (10 atoms, 4×4×4 k-mesh, 4×4×4 k-mesh for the field's response in a reduced basis, 8×8×8 k-mesh for the sum of the electric susceptibility): 74 s on 4 vCPUs (AMD EPYC).", "phonopy, phonon spectrum and thermal properties from given force constants (10 atoms): 3 s on 4 vCPUs (AMD EPYC).", "phonopy, phonon density of states from given force constants (10 atoms): 3 s on 4 vCPUs (AMD EPYC).", "phonopy, phonon dispersion from given force constants (10 atoms): 2 s on 4 vCPUs (AMD EPYC).", "Together these used 2.2 vCPU-hours."]}}